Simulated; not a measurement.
{"material": "amorphous SiO₂/largely crystalline HfO₂ with an oxide layer of 75% Dy and 25% Al", "family": "dipole layers between amorphous silica and largely crystalline hafnia", "design": {"dopant": "Dy", "codopant": "Al", "share": 25}, "added_cations_1e14_per_cm2": {"Al": 1.81, "Dy": 5.44}, "method": "Learned potentials made this structure. NEP89 quenched the two films, and PET-MAD relaxed them, and then, with every mass set to 25 u, melted the middle of the stack at 5000 K, held it at 3200 K for 4.5 ps, cooled it to 1400 K in 9 ps and then to 100 K, and relaxed it. r²SCAN in our DFT code at 500 eV (PAW, Γ point, dipole correction) then relaxed it for up to 12 steps, towards 0.12 eV/Å. Atoms tagged 0 stayed where the potentials put them, and those tagged 2 moved as one body. The undoped stacks' and crystalline oxides' values were calculated beforehand in our DFT code, with the same PAW files. A threshold shift is the vacuum step of a blank, which is the same stack with a layer of HfO₂, less this stack's. The learned potential is poor for open 4f shells, so it melted Y in place of Dy, and only the DFT relaxation tells the two apart. There Dy is trivalent, with its 4f electrons held in the core, so their levels are left out of the gap.", "check_against_measurements": "This method missed its check: for six elements, differences between mean shifts were 0.32 V off, where 0.25 was allowed and predicting no change gives 0.44. That supports a large change's direction, and not its size. The other quantities are unchecked. Measured with Al alone, in other stacks: +40 mV for each 10¹⁴/cm² (Suarez-Segovia et al., IEEE Electron Device Letters), and +0.12 V for 0.56 nm of its oxide (Zheng et al., IEEE Transactions on Electron Devices, 2022). Measured with Dy alone, in other stacks: about −0.25 V from a 1 nm cap, of which an unknown share reached the interface (Van Elshocht et al., Journal of Vacuum Science and Technology B 27, 209, 2009).", "limits": "There is no silicon channel, gate metal or fixed charge, and the layer was put at the interface by hand. The potentials have no explicit long-range electrostatics. PET-MAD's energies favour large dipoles more than r²SCAN's do, so it probably exaggerates differences between layers. The slab's free faces can set its gap. The melt's height is fixed by an assumed volume for each oxide, which the added thickness mostly repeats.", "note": "This is one small glass. Its step scatters from glass to glass by 0.6 to 1.2 V, depending on the layer, so only the mean of many is a prediction. A state's shares are as our DFT code divides it among the atoms, and another division would give other shares.", "caution": "Some of these results are doubtful; see the notes after them.", "zero_of_the_shifts": "The blank only adds HfO₂ to HfO₂, which should shift nothing, yet its vacuum step lies 0.26 ± 0.05 V from that of the stack with no layer, for an unknown cause. So the zero of these shifts is unsure by about that much, and those from the blank were mostly more negative than the measured ones.", "threshold_shift_of_all_cells_V": {"mean": -0.287, "standard_error": 0.082, "cells": 128, "mean_from_the_stack_with_no_layer": -0.023}, "r2SCAN": {"vacuum_step_hafnia_less_silica_eV": 0.773, "slab_gap_eV": 3.134, "highest_filled_state_shares": {"Si": 0.0, "O": 0.94, "Hf": 0.06, "Al": 0.0, "Dy": 0.0}, "lowest_empty_state_shares": {"Si": 0.26, "O": 0.7, "Hf": 0.0, "Al": 0.0, "Dy": 0.05}, "threshold_shift_V": -1.934, "largest_force_left_eV_per_angstrom": 0.167, "dopants": {"Al": {"effective_coordination_number": 3.94, "oxygen_bond_angstrom": 1.738, "share_of_its_oxygens_on_Si": 0.25, "share_of_its_oxygens_on_Hf": 0.5}, "Dy": {"effective_coordination_number": 5.5, "oxygen_bond_angstrom": 2.272, "share_of_its_oxygens_on_Si": 0.44, "share_of_its_oxygens_on_Hf": 0.52}}, "Si_O_Si_bridges": 42, "oxygens_on_one_Si": 12, "O_O_bonds": 0}, "structure_from_the_learned_potentials": {"cell_angstrom": [10.5, 10.5, 30.0], "elements": "Si Si O O Si O Si O Si Si O O O O O O Si O O Si O O Si O O O O O Si O O O O Si O O Si Si O O Si O Si Si O O Si Si O O O O O O Si O O O O O O O Si O O Si O Si Si O O Si O O O O O O Hf O Hf O O O Hf O O O O O O O Hf O O Hf O O O Hf O Hf Hf Hf Hf O Hf O Hf Hf O Hf O O O O O Hf O O Hf Hf O O Hf Hf O O O O O O O O O Hf Hf O O O Hf O Hf Hf O O Al O Dy O Dy O Dy O O Dy O O O Dy O Al Dy O", "tags": "01010000111000011101111001001111111001100001110001010110001110011110111022211112211121111122122211112122122121122121211221212111121112221121111211111111111111111111", "positions_angstrom": [[4.026, 0.804, 6.447], [8.305, 4.827, 13.115], [7.85, 9.579, 5.601], [7.062, 7.336, 10.101], [6.425, 9.243, 6.359], [7.815, 1.216, 8.815], [9.622, 6.257, 6.276], [5.628, 2.714, 9.094], [5.058, 9.155, 12.358], [2.576, 2.607, 11.333], [1.418, 3.57, 11.818], [0.784, 2.546, 5.756], [5.471, 4.987, 5.807], [0.204, 5.222, 5.576], [9.85, 6.064, 7.895], [2.611, 7.844, 11.075], [7.008, 2.23, 9.814], [2.27, 9.457, 9.261], [6.724, 6.075, 7.868], [5.897, 6.66, 9.184], [10.308, 4.468, 10.011], [3.599, 3.67, 10.553], [9.407, 3.338, 10.748], [9.876, 7.841, 5.929], [8.093, 5.905, 5.767], [4.574, 7.677, 9.078], [2.8, 4.302, 5.695], [1.184, 4.244, 7.769], [7.041, 7.11, 11.728], [6.781, 1.586, 11.281], [1.423, 6.365, 9.42], [2.214, 1.563, 10.043], [7.561, 4.307, 14.38], [4.679, 4.001, 9.403], [5.385, 5.339, 9.968], [3.598, 0.368, 7.98], [8.024, 10.09, 8.724], [3.561, 8.6, 10.025], [3.977, 9.116, 13.51], [4.524, 2.376, 6.291], [1.084, 0.961, 6.059], [5.212, 10.276, 5.975], [9.383, 9.387, 6.171], [9.637, 0.293, 11.21], [9.102, 3.663, 12.29], [3.285, 1.961, 12.654], [1.238, 4.073, 6.157], [2.177, 0.593, 8.769], [4.113, 4.438, 7.948], [7.222, 1.685, 14.045], [6.049, 7.687, 5.96], [4.499, 9.63, 10.872], [2.629, 0.649, 5.579], [8.765, 9.745, 10.148], [7.229, 0.867, 12.71], [6.734, 9.429, 7.961], [9.28, 9.691, 7.776], [1.032, 0.646, 7.647], [7.998, 3.491, 9.935], [9.878, 1.777, 10.584], [0.051, 7.19, 11.69], [10.432, 10.447, 5.478], [4.257, 4.004, 6.391], [8.769, 0.367, 12.529], [7.295, 5.563, 12.072], [9.612, 7.37, 13.016], [0.486, 9.95, 11.341], [0.467, 5.274, 8.789], [2.696, 1.54, 14.2], [8.207, 7.961, 12.452], [2.228, 2.763, 15.257], [6.55, 6.152, 6.274], [5.425, 9.762, 23.71], [7.89, 8.343, 22.368], [2.875, 9.886, 23.823], [8.519, 1.036, 18.811], [8.645, 8.582, 19.226], [0.029, 1.158, 21.769], [0.831, 2.949, 16.686], [10.398, 9.914, 23.866], [9.726, 1.339, 23.514], [2.278, 8.811, 15.419], [0.132, 8.182, 21.799], [6.276, 10.078, 12.826], [9.494, 4.677, 23.381], [1.395, 6.471, 16.371], [6.706, 6.833, 20.354], [1.454, 0.611, 13.886], [9.468, 2.891, 16.063], [0.199, 4.768, 21.747], [2.986, 6.544, 23.751], [7.915, 4.491, 22.197], [4.621, 1.168, 19.922], [0.49, 3.002, 23.66], [8.359, 6.369, 23.841], [6.646, 9.948, 22.14], [3.714, 9.837, 19.966], [6.383, 8.07, 17.993], [5.363, 4.904, 21.711], [10.153, 7.938, 16.268], [5.454, 1.287, 21.905], [5.016, 8.226, 19.569], [4.13, 8.226, 23.262], [1.82, 2.998, 22.134], [7.753, 2.928, 18.219], [2.642, 8.253, 21.848], [1.531, 9.949, 22.217], [1.446, 6.518, 20.01], [4.182, 1.039, 23.514], [10.397, 1.402, 19.592], [4.205, 6.288, 19.401], [9.552, 8.018, 23.418], [0.299, 6.429, 23.722], [9.476, 6.164, 19.636], [2.72, 4.791, 21.907], [0.657, 8.492, 17.923], [5.707, 1.73, 24.522], [5.044, 4.412, 19.628], [7.002, 4.75, 18.709], [8.577, 2.949, 24.222], [6.856, 6.318, 22.324], [0.441, 4.732, 19.624], [7.965, 0.859, 22.793], [1.176, 2.862, 20.214], [4.249, 4.926, 23.416], [3.154, 6.08, 17.589], [4.017, 6.678, 15.869], [5.254, 8.352, 21.647], [8.906, 6.63, 16.925], [3.406, 3.003, 23.585], [3.672, 8.284, 17.877], [3.899, 2.986, 20.385], [3.598, 1.24, 18.16], [5.478, 6.755, 23.698], [2.66, 1.135, 21.993], [1.613, 6.453, 22.153], [7.774, 6.653, 18.615], [6.317, 10.086, 20.014], [5.938, 4.282, 24.202], [9.603, 3.342, 18.935], [10.46, 8.034, 19.694], [0.871, 10.033, 20.062], [7.493, 9.876, 17.954], [6.767, 2.796, 23.283], [5.88, 0.047, 16.936], [6.866, 2.752, 16.499], [7.946, 2.816, 15.137], [6.022, 2.413, 19.062], [1.817, 5.734, 11.695], [3.93, 0.892, 15.066], [4.753, 2.182, 16.669], [0.839, 1.307, 17.825], [0.406, 8.31, 9.9], [4.218, 4.335, 17.709], [2.139, 6.695, 13.492], [2.306, 9.971, 18.256], [1.464, 4.438, 17.895], [8.801, 9.403, 16.566], [5.598, 7.618, 12.207], [4.493, 9.135, 15.805], [9.442, 5.885, 13.603], [2.463, 7.045, 15.13], [1.751, 9.121, 13.232], [10.262, 8.283, 14.159]]}, "structure_after_r2SCAN": {"cell_angstrom": [10.5, 10.5, 30.0], "elements": "Si Si O O Si O Si O Si Si O O O O O O Si O O Si O O Si O O O O O Si O O O O Si O O Si Si O O Si O Si Si O O Si Si O O O O O O Si O O O O O O O Si O O Si O Si Si O O Si O O O O O O Hf O Hf O O O Hf O O O O O O O Hf O O Hf O O O Hf O Hf Hf Hf Hf O Hf O Hf Hf O Hf O O O O O Hf O O Hf Hf O O Hf Hf O O O O O O O O O Hf Hf O O O Hf O Hf Hf O O Al O Dy O Dy O Dy O O Dy O O O Dy O Al Dy O", "tags": "01010000111000011101111001001111111001100001110001010110001110011110111022211112211121111122122211112122122121122121211221212111121112221121111211111111111111111111", "positions_angstrom": [[4.026, 0.804, 6.447], [8.237, 4.811, 13.224], [7.85, 9.579, 5.601], [7.06, 7.309, 10.092], [6.425, 9.243, 6.359], [7.815, 1.216, 8.815], [9.622, 6.257, 6.276], [5.628, 2.714, 9.094], [4.984, 8.974, 12.501], [2.454, 2.645, 11.244], [1.235, 3.578, 11.62], [0.784, 2.546, 5.756], [5.471, 4.987, 5.807], [0.204, 5.222, 5.576], [9.85, 6.064, 7.895], [2.495, 7.818, 11.105], [6.976, 2.167, 9.855], [2.252, 9.471, 9.309], [6.724, 6.075, 7.868], [5.878, 6.652, 9.195], [10.178, 4.436, 9.902], [3.531, 3.689, 10.516], [9.455, 3.335, 10.868], [9.876, 7.841, 5.929], [8.093, 5.905, 5.767], [4.541, 7.678, 9.144], [2.8, 4.302, 5.695], [1.184, 4.244, 7.769], [7.031, 7.063, 11.716], [6.605, 1.328, 11.179], [1.412, 6.348, 9.444], [2.157, 1.588, 9.991], [7.414, 4.22, 14.411], [4.668, 3.988, 9.407], [5.375, 5.323, 9.967], [3.598, 0.368, 7.98], [8.024, 10.09, 8.724], [3.5, 8.578, 10.106], [3.968, 8.766, 13.69], [4.524, 2.376, 6.291], [1.084, 0.961, 6.059], [5.212, 10.276, 5.975], [9.383, 9.387, 6.171], [9.592, 0.248, 11.303], [9.217, 3.802, 12.396], [3.063, 2.039, 12.591], [1.238, 4.073, 6.157], [2.177, 0.593, 8.769], [4.113, 4.438, 7.948], [6.914, 1.712, 13.859], [6.049, 7.687, 5.96], [4.375, 9.55, 11.059], [2.629, 0.649, 5.579], [8.77, 9.738, 10.144], [7.058, 0.74, 12.658], [6.734, 9.429, 7.961], [9.28, 9.691, 7.776], [1.032, 0.646, 7.647], [7.949, 3.39, 10.186], [9.872, 1.744, 10.722], [-0.087, 7.004, 11.695], [10.432, 10.447, 5.478], [4.257, 4.004, 6.391], [8.632, 0.322, 12.554], [7.317, 5.534, 12.09], [9.543, 7.364, 13.029], [0.405, 9.844, 11.468], [0.467, 5.274, 8.789], [2.528, 1.521, 14.11], [8.164, 7.97, 12.415], [1.993, 2.583, 15.276], [6.55, 6.152, 6.274], [4.806, 9.11, 23.605], [7.272, 7.691, 22.262], [2.256, 9.234, 23.718], [8.02, 0.399, 18.797], [8.06, 7.902, 19.167], [-0.573, 0.508, 21.653], [0.476, 2.401, 16.584], [9.779, 9.261, 23.761], [9.108, 0.687, 23.408], [2.195, 8.475, 15.591], [-0.494, 7.533, 21.678], [6.214, 9.9, 12.876], [8.875, 4.024, 23.275], [0.844, 6.021, 16.228], [6.082, 6.219, 20.249], [1.306, 0.536, 13.842], [9.312, 2.499, 15.663], [-0.422, 4.128, 21.619], [2.368, 5.891, 23.646], [7.296, 3.839, 22.091], [4.01, 0.498, 19.772], [-0.129, 2.35, 23.554], [7.741, 5.717, 23.736], [6.028, 9.295, 22.035], [3.116, 9.179, 19.771], [5.799, 7.429, 17.844], [4.771, 4.228, 21.618], [9.512, 7.217, 16.116], [4.836, 0.635, 21.799], [4.433, 7.555, 19.502], [3.511, 7.573, 23.156], [1.201, 2.346, 22.029], [7.238, 2.312, 18.263], [2.024, 7.6, 21.742], [0.912, 9.297, 22.112], [0.867, 5.904, 19.877], [3.563, 0.387, 23.409], [9.946, 0.729, 19.418], [3.615, 5.568, 19.36], [8.933, 7.366, 23.313], [-0.319, 5.777, 23.617], [8.912, 5.524, 19.528], [2.101, 4.138, 21.801], [-0.011, 7.922, 17.733], [5.088, 1.077, 24.417], [4.496, 3.726, 19.58], [6.489, 4.084, 18.799], [7.958, 2.297, 24.117], [6.237, 5.665, 22.218], [-0.131, 4.114, 19.514], [7.347, 0.207, 22.687], [0.589, 2.237, 20.093], [3.63, 4.274, 23.31], [2.632, 5.354, 17.549], [3.525, 5.998, 15.83], [4.626, 7.714, 21.55], [8.294, 5.92, 16.845], [2.787, 2.351, 23.479], [3.146, 7.514, 17.842], [3.296, 2.31, 20.26], [3.097, 0.598, 17.956], [4.859, 6.103, 23.592], [2.041, 0.482, 21.887], [0.994, 5.801, 22.048], [7.213, 6.004, 18.552], [5.733, 9.398, 19.898], [5.319, 3.63, 24.096], [9.173, 2.72, 18.6], [9.929, 7.424, 19.552], [0.33, 9.38, 19.899], [6.997, 9.25, 17.951], [6.148, 2.144, 23.177], [5.426, -0.556, 16.899], [6.636, 2.314, 16.447], [7.677, 2.651, 15.076], [5.464, 1.722, 18.963], [1.788, 5.709, 11.687], [3.836, 0.862, 14.743], [4.42, 1.628, 16.622], [0.355, 0.676, 17.634], [0.376, 8.279, 9.997], [3.791, 3.685, 17.618], [1.895, 6.609, 13.509], [1.802, 9.293, 17.909], [1.016, 3.924, 17.82], [8.153, 8.682, 16.455], [5.552, 7.472, 12.177], [4.402, 8.189, 15.992], [9.183, 6.007, 13.866], [2.035, 6.695, 15.201], [1.744, 9.022, 13.436], [10.196, 8.248, 14.182]]}, "notes_on_the_results": {"known_limit": "Where our DFT code holds a lanthanide's 4f shell in the core, it uses pslibrary's PAW files with an added f projector. That projector was set by agreement with VASP, so a repeat in VASP isn't wholly independent. "}, "run_times": ["melt and quench of 2 cells with the learned potential PET-MAD, 64 runs (164 atoms): 2,226 to 5,604 s each on 4 vCPUs (AMD EPYC, Intel Xeon).", "r²SCAN relaxation in our DFT code, 128 runs (164 atoms): 126 to 999 s each on 16 vCPUs (AMD EPYC, Intel Xeon).", "HSE06 single point in our DFT code, 4 runs (164 atoms): 630 to 1,630 s each on 16 vCPUs (AMD EPYC, Intel Xeon)."]}